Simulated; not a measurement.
{"formula": "Mg4Ni2Sn5", "space_group": "P2/m", "property": "orbital make-up of the electronic states", "method": {"name": "r²SCAN, with Löwdin's projections of the states", "program": "our DFT code", "known_error": "In our tests on 61 crystals, our DFT code and VASP agreed within 0.05 eV on a centre and 1 point on a share nine times in ten, but another choice of orbitals often changes a share by 10 to 60% of itself, and typically moves a centre by 0.1 eV, or by 0.3 for an early metal's d and 0.7 for a metal's p."}, "notes": ["Our DFT code projects the states on free atoms' orbitals, made orthogonal by Löwdin's method, and our own script averages over energy, so counts and shares are approximate.", "A shell's centre is the mean energy of the middle 80% of its filled states, over all its element's atoms, and its marks are the means around their 10% and 90% points. Its count includes its share of the bonds, so a formally empty shell has one too.", "Energies are from the Fermi level, and states are counted down to −12 eV, or −17 for Sn 5s and Sn 5p. A shell may have gaps between its marks, so its centre is a mean and needn't be a level. Weight in a distant band can pull a mark far out, and the centre too.", "Densities of states are of both spins, and are converged to about 5%, except beside narrow peaks and in dips. Those at the Fermi level are averaged over about 0.1 eV, so beside a steep edge they take in its tail.", "The rest of the states lies in shells that aren't named, such as most elements' outer s, or in no orbital, as between the atoms. Most metals' empty p shells aren't projected on, so their neighbours' counts and shares take in part of that weight.", "These states are calculated without spin–orbit coupling, which would split Sn 5p.", "The remaining notes are on the crystal's structure and ground state.", "r²SCAN puts grey tin, the reference for Sn, about 0.1 eV per atom too far below white tin, the metal (against the real difference in Mehl et al., arXiv:2010.07168). So a metal's formation energy can be about 0.1 eV too high for each Sn atom, as our fit to measured intermetallics also finds, with a wide scatter. That changes its energy above the hull only where elemental Sn is a competing phase."], "structure": {"cell": {"a": 7.497, "b": 3.353, "c": 9.109, "beta": 92.2}, "sites": [["Mg", "2m", 0.3056, 0, 0.1532], ["Mg", "2m", 0.313, 0, 0.5657], ["Ni", "2n", 0.4222, 0.5, 0.3644], ["Sn", "1b", 0, 0.5, 0], ["Sn", "2n", 0.0677, 0.5, 0.3432], ["Sn", "2n", 0.364, 0.5, 0.8551]], "relaxed_in": "r²SCAN", "starting_structure": "a calculated one from the Alexandria database"}, "values": {"filled_shells": {"Ni 3d": {"electrons_per_atom": 9.1, "centre_eV": -1.7, "lower_mark_eV": -2.7, "upper_mark_eV": -0.8}, "Sn 5s": {"electrons_per_atom": 1.7, "centre_eV": -7.23, "lower_mark_eV": -9.9, "upper_mark_eV": -2.3}, "Sn 5p": {"electrons_per_atom": 3.0, "centre_eV": -3.18, "lower_mark_eV": -7.3, "upper_mark_eV": -0.7}}, "states_at_the_fermi_level_per_eV_per_atom": 0.34, "mean_states_per_eV_per_atom_in_ranges_from_the_fermi_level": {"−1.5 to 0 eV": 0.73, "−0.3 to 0 eV": 0.39, "0 to 0.3 eV": 0.35, "0 to 1.5 eV": 0.38}, "shares_at_the_fermi_level_percent": {"Sn 5p": 51, "Ni 3d": 20, "Sn 5s": 10, "the rest": 19}, "states_at_the_fermi_level_per_eV_per_atom_of_its_element": {"Ni 3d": 0.37, "Sn 5s": 0.071, "Sn 5p": 0.38}}, "ground_state": {"method": "r²SCAN", "program": "our DFT code", "energy_above_hull_meV_per_atom": 139, "magnetic_order": "none"}, "notes_on_the_results": {"notes": ["Within 1.5 eV of the Fermi level the density of states, per eV and atom and averaged over about 0.1 eV, is highest (1.36) at the lower end of that range. Within 1.5 eV of the Fermi level it is lowest (0.33) at +0.05 eV."]}, "run_times": {"this_property": ["Our DFT code, r²SCAN single point with density of states (11 atoms, 220 k-points, 1,440-point k-mesh for the density of states): 29 s on 16 vCPUs (AMD EPYC)."]}}